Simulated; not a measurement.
{"material": "amorphous SiO₂/largely crystalline HfO₂ with an oxide layer of 50% Pb and 50% Sr", "family": "dipole layers between amorphous silica and largely crystalline hafnia", "design": {"dopant": "Sr", "codopant": "Pb", "share": 50}, "added_cations_1e14_per_cm2": {"Pb": 3.63, "Sr": 3.63}, "method": "Learned potentials made this structure. NEP89 quenched the two films, and PET-MAD relaxed them, and then, with every mass set to 25 u, melted the middle of the stack at 5000 K, held it at 3200 K for 4.5 ps, cooled it to 1400 K in 9 ps and then to 100 K, and relaxed it. r²SCAN at 500 eV (PAW, Γ point, dipole correction) then relaxed it for up to 12 steps, towards 0.12 eV/Å. Atoms tagged 0 stayed where the potentials put them, and those tagged 2 moved as one body. The undoped stacks' and crystalline oxides' values were calculated beforehand in the DFT code, with the same PAW files. A threshold shift is the vacuum step of a blank, which is the same stack with a layer of HfO₂, less this stack's.", "check_against_measurements": "This method missed its check: for six elements, differences between mean shifts were 0.32 V off, where 0.25 was allowed and predicting no change gives 0.44. That supports a large change's direction, and not its size. The other quantities are unchecked. No measured shift was compared for Pb. Measured with Sr alone, in other stacks: the most negative of five caps of unknown dose (Kirsch et al., Applied Physics Letters, 2008), whose shifts were 0.25 to 0.6 V in size (Sivasubramani et al., VLSI Symposium 2007).", "limits": "There is no silicon channel, gate metal or fixed charge, and the layer was put at the interface by hand. The potentials have no explicit long-range electrostatics. PET-MAD's energies favour large dipoles more than r²SCAN's do, so it probably exaggerates differences between layers. The slab's free faces can set its gap. The melt's height is fixed by an assumed volume for each oxide, which the added thickness mostly repeats.", "note": "This is one small glass. Its step scatters from glass to glass by 0.6 to 1.2 V, depending on the layer, so only the mean of many is a prediction. A state's shares are as the DFT code divides it among the atoms, and another division would give other shares.", "zero_of_the_shifts": "The blank only adds HfO₂ to HfO₂, which should shift nothing, yet its vacuum step lies 0.26 ± 0.05 V from that of the stack with no layer, for an unknown cause. So the zero of these shifts is unsure by about that much, and those from the blank were mostly more negative than the measured ones.", "threshold_shift_of_all_cells_V": {"mean": -1.064, "standard_error": 0.081, "cells": 126, "mean_from_the_stack_with_no_layer": -0.791}, "r2SCAN": {"vacuum_step_hafnia_less_silica_eV": -1.365, "slab_gap_eV": 3.629, "highest_filled_state_shares": {"O": 0.7, "Si": 0.01, "Hf": 0.01, "Pb": 0.26, "Sr": 0.01}, "lowest_empty_state_shares": {"O": 0.43, "Si": 0.01, "Hf": 0.08, "Pb": 0.43, "Sr": 0.05}, "threshold_shift_V": 0.07, "largest_force_left_eV_per_angstrom": 0.367, "dopants": {"Pb": {"effective_coordination_number": 3.15, "oxygen_bond_angstrom": 2.28, "share_of_its_oxygens_on_Si": 0.55, "share_of_its_oxygens_on_Hf": 0.36}, "Sr": {"effective_coordination_number": 4.98, "oxygen_bond_angstrom": 2.507, "share_of_its_oxygens_on_Si": 0.38, "share_of_its_oxygens_on_Hf": 0.56}}, "Si_O_Si_bridges": 44, "oxygens_on_one_Si": 8, "O_O_bonds": 0}, "structure_from_the_learned_potentials": {"cell_angstrom": [10.5, 10.5, 29.0], "elements": "O O Si O O O O Si O O O Si O O O Si O Si Si O O O O O O O Si O Si Si O O O Si O O Si O Si O Si O O O O Si O O Si O Si O O O O Si O O Si O O Si Si O O Si Si O Si Si O O O O Hf O O O O O O O O O Hf Hf O Hf Hf O O Hf O Hf O O O Hf O Hf Hf O O O O O O Hf Hf O O O Hf Hf O O Hf O Hf O O Hf O O O Hf O O O O Hf Hf O Hf O O O Hf O O O O Hf Hf O O Pb O Pb O O Sr Sr O Sr Pb Pb O O Sr", "tags": "1000100110000110010010110010011010101111100110011111001110000100111100112212111222122212111221121121212122212211121212112222122111122211211121211111111111111111", "positions_angstrom": [[6.509, 9.082, 9.79], [10.329, 9.98, 5.326], [3.38, 1.358, 6.029], [6.757, 5.049, 8.223], [0.779, 9.454, 9.796], [6.169, 8.656, 5.526], [4.841, 9.188, 7.708], [1.806, 0.428, 13.216], [2.154, 7.379, 10.582], [3.032, 5.545, 5.101], [8.821, 7.913, 5.402], [7.364, 7.682, 6.069], [7.902, 3.769, 6.254], [8.322, 7.326, 10.3], [3.203, 2.005, 10.218], [0.332, 0.782, 6.144], [10.494, 8.426, 7.434], [4.222, 2.059, 9.014], [10.331, 9.633, 8.523], [9.469, 2.91, 8.25], [9.243, 3.962, 10.729], [4.723, 3.605, 8.85], [4.473, 6.269, 9.367], [5.235, 0.788, 9.369], [10.488, 4.592, 6.546], [1.016, 7.548, 5.135], [10.259, 3.475, 9.564], [3.54, 8.05, 5.763], [9.413, 3.357, 6.689], [3.789, 7.266, 10.524], [8.337, 1.325, 14.244], [0.295, 0.471, 7.748], [0.667, 2.348, 10.279], [10.304, 8.426, 5.804], [4.082, 8.869, 10.183], [1.853, 0.997, 5.708], [1.183, 8.575, 11.082], [4.225, 6.782, 11.983], [2.047, 2.677, 11.106], [7.42, 3.711, 12.676], [9.762, 2.064, 14.395], [9.912, 2.078, 5.822], [6.963, 6.157, 5.765], [6.139, 4.94, 10.843], [0.743, 4.662, 9.0], [3.625, 4.202, 5.867], [1.872, 6.428, 7.266], [1.682, 9.636, 12.223], [7.807, 8.366, 9.159], [8.153, 8.424, 12.806], [5.517, 4.972, 9.352], [0.369, 0.822, 14.031], [3.558, 1.579, 7.636], [3.666, 2.724, 5.177], [4.835, 3.823, 12.914], [5.103, 9.664, 9.222], [2.109, 1.805, 12.469], [4.324, 0.111, 5.562], [2.386, 6.914, 5.782], [5.187, 4.408, 6.234], [7.48, 7.823, 7.668], [8.908, 7.34, 11.859], [4.714, 9.126, 6.107], [2.556, 3.998, 7.09], [10.446, 7.812, 11.758], [8.932, 4.205, 12.302], [6.099, 4.766, 12.497], [2.198, 4.224, 11.415], [6.7, 4.818, 6.611], [1.29, 4.928, 7.502], [9.002, 5.829, 12.507], [8.812, 9.638, 9.037], [6.382, 5.642, 23.835], [1.132, 8.396, 22.074], [2.832, 3.15, 18.628], [1.124, 5.669, 21.883], [10.063, 2.501, 15.949], [2.873, 1.774, 20.09], [1.147, 4.362, 18.2], [4.636, 8.398, 22.063], [4.635, 0.423, 21.878], [6.383, 0.392, 23.83], [8.147, 9.904, 18.109], [2.88, 5.644, 23.829], [9.885, 9.516, 22.372], [8.13, 1.679, 23.467], [2.813, 4.446, 20.254], [8.131, 6.928, 23.465], [1.125, 0.635, 19.784], [4.548, 9.816, 18.183], [4.523, 2.012, 18.098], [4.632, 1.681, 23.461], [4.631, 3.147, 22.072], [4.638, 0.625, 19.748], [6.428, 4.766, 19.938], [9.882, 8.081, 23.899], [9.885, 3.348, 13.341], [8.089, 0.749, 19.681], [6.38, 8.084, 23.886], [4.474, 5.756, 19.778], [4.632, 6.933, 23.456], [6.315, 1.815, 19.932], [6.38, 2.833, 23.896], [8.006, 2.186, 18.128], [1.128, 3.144, 22.072], [9.879, 5.639, 23.835], [8.138, 8.393, 22.074], [9.804, 8.494, 18.558], [9.877, 4.263, 22.365], [9.879, 2.831, 23.892], [7.854, 7.323, 18.552], [9.913, 4.451, 20.234], [8.35, 5.679, 19.675], [2.879, 4.264, 22.365], [2.75, 8.404, 16.508], [2.885, 8.083, 23.886], [2.944, 8.442, 18.548], [9.885, 0.391, 23.844], [9.903, 3.069, 17.96], [2.791, 6.934, 19.94], [2.88, 2.832, 23.892], [2.885, 9.516, 22.361], [8.138, 0.417, 21.887], [4.633, 5.668, 21.879], [1.138, 9.646, 18.444], [1.13, 1.68, 23.464], [2.886, 0.392, 23.828], [8.691, 4.748, 17.914], [4.381, 4.524, 18.23], [6.384, 9.755, 20.143], [6.182, 3.22, 18.248], [6.382, 4.265, 22.366], [8.129, 3.14, 22.072], [1.129, 6.93, 23.463], [9.803, 9.797, 20.208], [10.019, 8.575, 16.456], [8.129, 5.668, 21.883], [1.059, 5.772, 19.722], [1.038, 7.137, 18.164], [2.94, 9.739, 20.229], [1.128, 0.421, 21.883], [1.373, 1.826, 17.995], [6.389, 9.516, 22.361], [6.351, 8.703, 18.194], [2.882, 0.083, 14.351], [6.359, 8.323, 16.244], [3.065, 5.209, 13.116], [6.341, 3.659, 16.365], [4.551, 8.738, 14.44], [9.929, 1.782, 19.638], [6.034, 10.324, 13.862], [7.098, 5.865, 15.859], [5.967, 2.259, 14.467], [9.902, 7.004, 19.996], [1.421, 0.115, 16.266], [1.073, 7.029, 15.976], [7.354, 10.453, 12.133], [6.332, 5.889, 13.606], [4.931, 7.32, 18.665], [8.155, 9.574, 15.252]]}, "structure_after_r2SCAN": {"cell_angstrom": [10.5, 10.5, 29.0], "elements": "O O Si O O O O Si O O O Si O O O Si O Si Si O O O O O O O Si O Si Si O O O Si O O Si O Si O Si O O O O Si O O Si O Si O O O O Si O O Si O O Si Si O O Si Si O Si Si O O O O Hf O O O O O O O O O Hf Hf O Hf Hf O O Hf O Hf O O O Hf O Hf Hf O O O O O O Hf Hf O O O Hf Hf O O Hf O Hf O O Hf O O O Hf O O O O Hf Hf O Hf O O O Hf O O O O Hf Hf O O Pb O Pb O O Sr Sr O Sr Pb Pb O O Sr", "tags": "1000100110000110010010110010011010101111100110011111001110000100111100112212111222122212111221121121212122212211121212112222122111122211211121211111111111111111", "positions_angstrom": [[6.513, 8.989, 9.768], [10.329, 9.98, 5.326], [3.38, 1.358, 6.029], [6.757, 5.049, 8.223], [0.733, 9.481, 9.822], [6.169, 8.656, 5.526], [4.841, 9.188, 7.708], [1.855, 0.417, 13.08], [2.138, 7.389, 10.375], [3.032, 5.545, 5.101], [8.821, 7.913, 5.402], [7.364, 7.682, 6.069], [7.902, 3.769, 6.254], [8.449, 7.29, 10.227], [3.221, 1.938, 10.177], [0.332, 0.782, 6.144], [10.494, 8.426, 7.434], [4.263, 2.042, 8.995], [10.331, 9.633, 8.523], [9.469, 2.91, 8.25], [9.205, 3.951, 10.665], [4.723, 3.605, 8.85], [4.484, 6.271, 9.294], [5.293, 0.777, 9.338], [10.488, 4.592, 6.546], [1.016, 7.548, 5.135], [10.263, 3.471, 9.548], [3.54, 8.05, 5.763], [9.413, 3.357, 6.689], [3.763, 7.268, 10.411], [8.273, 0.954, 13.797], [0.295, 0.471, 7.748], [0.67, 2.34, 10.263], [10.304, 8.426, 5.804], [4.097, 8.877, 10.171], [1.853, 0.997, 5.708], [1.219, 8.545, 11.032], [4.11, 6.76, 11.884], [2.078, 2.669, 11.03], [7.422, 3.716, 12.672], [9.636, 1.76, 14.077], [9.912, 2.078, 5.822], [6.963, 6.157, 5.765], [6.128, 4.9, 10.796], [0.741, 4.661, 8.995], [3.625, 4.202, 5.867], [1.872, 6.428, 7.266], [1.829, 9.593, 12.125], [7.845, 8.342, 9.146], [8.174, 8.342, 12.694], [5.511, 4.97, 9.315], [0.326, 0.625, 13.687], [3.558, 1.579, 7.636], [3.666, 2.724, 5.177], [4.784, 3.564, 12.689], [5.139, 9.649, 9.213], [2.195, 1.84, 12.425], [4.324, 0.111, 5.562], [2.386, 6.914, 5.782], [5.187, 4.408, 6.234], [7.48, 7.823, 7.668], [8.986, 7.285, 11.805], [4.714, 9.126, 6.107], [2.556, 3.998, 7.09], [10.545, 7.741, 11.783], [8.922, 4.148, 12.24], [6.026, 4.57, 12.403], [2.231, 4.226, 11.28], [6.7, 4.818, 6.611], [1.29, 4.928, 7.502], [9.038, 5.771, 12.481], [8.799, 9.65, 9.007], [6.066, 4.769, 23.319], [0.815, 7.523, 21.559], [2.521, 2.296, 18.127], [0.807, 4.795, 21.367], [9.806, 2.057, 15.652], [2.574, 0.929, 19.593], [0.876, 3.551, 17.729], [4.319, 7.525, 21.547], [4.318, -0.45, 21.362], [6.066, -0.481, 23.315], [7.849, 9.106, 17.66], [2.563, 4.77, 23.313], [9.568, 8.643, 21.856], [7.814, 0.806, 22.952], [2.512, 3.598, 19.752], [7.814, 6.055, 22.949], [0.818, -0.22, 19.284], [4.23, 8.983, 17.668], [4.228, 1.18, 17.578], [4.315, 0.808, 22.946], [4.314, 2.274, 21.556], [4.319, -0.212, 19.239], [6.104, 3.926, 19.433], [9.565, 7.208, 23.384], [9.84, 3.165, 13.19], [7.783, -0.069, 19.213], [6.063, 7.21, 23.371], [4.16, 4.911, 19.252], [4.315, 6.06, 22.94], [5.99, 0.966, 19.448], [6.063, 1.96, 23.38], [7.711, 1.378, 17.677], [0.811, 2.271, 21.556], [9.562, 4.766, 23.319], [7.821, 7.52, 21.559], [9.503, 7.659, 18.067], [9.56, 3.39, 21.849], [9.562, 1.958, 23.377], [7.533, 6.498, 18.053], [9.585, 3.586, 19.689], [8.02, 4.891, 19.206], [2.562, 3.391, 21.849], [2.383, 7.571, 15.99], [2.569, 7.209, 23.37], [2.642, 7.599, 18.007], [9.569, -0.483, 23.328], [9.6, 2.332, 17.656], [2.486, 6.092, 19.395], [2.563, 1.959, 23.376], [2.568, 8.642, 21.845], [7.821, -0.456, 21.371], [4.316, 4.795, 21.364], [0.84, 8.801, 17.947], [0.814, 0.806, 22.948], [2.57, -0.482, 23.313], [8.343, 3.968, 17.462], [4.036, 3.689, 17.721], [6.06, 8.9, 19.649], [5.885, 2.412, 17.762], [6.065, 3.391, 21.85], [7.812, 2.266, 21.556], [0.812, 6.057, 22.948], [9.508, 8.939, 19.712], [9.687, 7.821, 15.988], [7.813, 4.794, 21.367], [0.758, 4.949, 19.216], [0.684, 6.298, 17.662], [2.632, 8.882, 19.715], [0.811, -0.452, 21.367], [1.032, 0.975, 17.533], [6.072, 8.643, 21.845], [6.044, 7.899, 17.732], [2.855, 0.162, 14.294], [6.194, 7.68, 15.783], [3.107, 5.07, 13.037], [6.007, 2.936, 15.919], [4.735, 8.046, 14.01], [9.618, 0.933, 19.239], [5.914, 9.942, 13.574], [6.974, 5.171, 15.576], [4.934, 1.594, 14.203], [9.588, 6.164, 19.519], [1.139, -0.765, 15.77], [0.689, 6.231, 15.449], [7.362, 10.419, 11.993], [5.993, 5.762, 13.475], [4.644, 6.468, 18.127], [7.914, 9.239, 15.044]]}, "run_times": ["melt and quench of 2 cells with the learned potential PET-MAD, 64 runs (160 atoms): 3,573 to 6,079 s each on 4 vCPUs (AMD EPYC, Intel Xeon).", "r²SCAN relaxation, 128 runs (160 atoms): 104 to 586 s each on 16 vCPUs (AMD EPYC, Intel Xeon).", "HSE06 single point, 4 runs (160 atoms): 405 to 635 s each on 16 vCPUs (AMD EPYC)."]}